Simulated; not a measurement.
{"film": "amorphous In–Ga–Zn oxide (In:Ga:Zn = 2:1:1)", "defect": "an oxygen vacancy", "method": "Plane-wave PAW DFT in VASP 6.6.1, with the potentials In_d, Ga_d_GW, Zn, O and H, at 450 eV, in a periodic amorphous cell of about 72 metal atoms, made self-consistent at the one k-point (¼, ¼, ¼). Each run begins with a rough one in PBEsol, which in a charged cell gives a BRMIX warning, as it starts from neutral atoms. Every run is a single point at a structure that r²SCAN relaxed in our DFT code, in a cell that a learned potential had quenched. A defect's structure is a minimum from a search about one site. It needn't be the lowest there, nor its charge the stable one. The cell has one defect for about 100 O, and a uniform background cancels any charge. Its O are matched to the perfect film's by the least movement, which also names any vacant site, and a distance from the defect is from the nearest of that site and its H. r²SCAN and LAK are meta-GGAs, and HSE06 is a screened hybrid. A shift is a core electron's binding energy, as XPS sees it, less its element's mean in the perfect cell. An initial-state shift has no hole, and is that of the depth of r²SCAN's 1s level, for the metals too. A shift with the hole comes from the cost in total energy of taking an electron from one atom's O 1s, In 3d, Ga 2p or Zn 2p shell and out of the cell, while the valence electrons relax, without spin, and the atoms and the other core electrons are held. That cost less the 1s level's depth is set against its mean over eight O, or two atoms of that metal, drawn at random from the perfect cell, and the difference is added to the initial-state shift. A defect's cell is aligned with the perfect one on the levels of the half of the atoms that lie furthest from the defect. The atoms described are any hydroxyl's O, the nearest metal to any H on metal and, where electrons are trapped, the nearby metal or pair of metals whose spheres gain most s electrons in r²SCAN. Beside an H, those must also match the metals that hold the electrons in our DFT code. If that leaves no O or no metal, the most changed one is added, which is that within 4 Å whose 1s level the defect moves most, up or down. In, Ga and Zn count as bonded to O within 2.65, 2.35 and 2.5 Å, and to H within 2.45, 2.2 and 2.25, and H to O within 1.3.", "film's_making": "The film is modelled by 8 cubic, periodic and stoichiometric cells of 171 atoms, with no surface and no hydrogen of their own. A learned potential cooled each from a melt, at 10 K/ps from 1,900 to 700 K, at no pressure. r²SCAN relaxed the cells to zero pressure, though a cube keeps a shear stress of about 1 GPa, and aged them: it put a vacancy (neutral, and +2) or a proton at each O, or a hydride beside each metal atom, relaxed, undid that and relaxed again, and kept any form that was over 0.04 eV lower with no O–O or metal–metal bond. A wider search can still find lower ones. A sputtered or ALD film isn't made so, and its structure may differ.", "known_errors": "An initial-state shift can have the wrong sign beside a defect: in our first 450 or so defects, r²SCAN's hole added 0.4 to 1.0 eV at a hydroxyl, and took 0.3 to 1.0 eV from a metal with trapped electrons, 0.2 ± 0.1 from a hydride's metal and 0.1 ± 0.2 from an O beside a vacancy. Beside a charged defect that was alone, with no free carriers, the shifts would be roughly 0.2 eV higher for each positive charge and lower for each negative one, which can be 100% of them, and that isn't added. The few drawn atoms leave the zero of the shifts with a hole unsure by about 0.04 eV, or 8% of a shift of 0.5 eV. In five defects' cells, a cutoff of 600 eV or four k-points moved r²SCAN's shifts by at most 0.01 eV, or 2% of their mean size. Between gases, such shifts were within about 5% of those of PySCF with all electrons, though each metal had only two or three gases. No larger cell was tried, and no second code has repeated a film.", "lab_check": "Against hydroxyls' measured O 1s shifts in eight crystalline hydroxides and oxyhydroxides, r²SCAN's were 14% (0.16 eV) off on average, mostly too small, which passes our bar of 25%. LAK's and HSE06's were 12% off. In amorphous InGaZnO₄, ZnGa₂O₄ and ZnAl₂O₄, seven separations of O 1s from a metal's line, less the same in that metal's own oxide, were 92% (0.23 eV) off in r²SCAN, which misses that bar, though the sources themselves scatter by 0.1 to 0.3 eV. The shifts of metal–metal bonds in GaSe and InSe had the right sign and were 33% too small, but are too few for a test. No shift at a vacancy or a hydride was checked.", "series": "XPS shifts: oxygen vacancies in amorphous In–Ga–Zn oxide (In:Ga:Zn = 2:1:1)", "cell": {"name": "cell 3, site 115", "atoms_with_no_defect": "In36 Ga18 Zn18 O99", "side_Å": 13.0, "film's_density_g/cm³": 6.1}, "charge": "0", "metals_about_the_vacant_site_in_the_perfect_film": "In3Zn", "atoms_within_4_Å_of_the_defect_or_described_below,_by_their_numbers_in_this_cell,_xyz_in_Å": "the vacant site: 0.00 0.00 0.00; Zn 58: -1.64 0.35 0.02; In 13: -0.48 -1.84 0.93; In 3: 0.58 -0.97 -1.80; O 164: -1.23 2.20 0.39; In 29: 0.78 2.21 1.01; O 103: 2.49 -0.88 -0.89; O 153: -2.13 -0.69 1.82; O 111: 0.30 -2.89 -0.68; O 89: 1.04 -1.74 2.29; O 156: -0.24 0.45 -3.05; O 92: 2.57 1.16 1.56; O 154: 1.18 2.84 -1.08; O 131: 0.22 1.41 3.00; O 87: -3.38 0.42 -0.87; In 20: -0.21 2.42 -2.55; Zn 54: -1.35 0.16 3.32; Zn 65: 1.99 0.18 3.23; In 0: 3.82 -0.07 0.44; O 150: -0.78 -2.29 -3.04; O 100: -2.07 -3.35 0.63", "about_this_form": ["In r²SCAN this form's highest filled level lies 0.3 to 0.7 eV under the conduction edge. "], "atoms": [{"line": "O 1s of atom 89", "is": "the most changed O within 4 Å", "neighbours_(and_how_many_O_each_metal_has)": "Zn at 1.95 Å (4 O), Zn at 2.01 Å (4 O), In at 2.04 Å (4 O), Zn at 2.34 Å (5 O)", "from_the_defect_Å": 3.06, "in_the_perfect_film": "Zn at 2.00 Å (4 O), Zn at 2.05 Å (4 O), In at 2.06 Å (5 O), Zn at 2.11 Å (4 O)", "moved_from_there_Å": 0.29, "initial-state_shift_in_r²SCAN_eV": 0.06, "of_which_the_change_from_the_perfect_film_eV": -0.44, "shift_with_the_hole_eV": {"r²SCAN": -0.02, "LAK": -0.06, "HSE06": -0.08}}, {"line": "In 3d of atom 13", "is": "a metal with a share of the trapped electrons", "neighbours": "O at 2.04, 2.08, 2.20 and 2.22 Å; nearest metal Zn at 2.64 Å", "from_the_defect_Å": 2.11, "in_the_perfect_film": "O at 2.05, 2.06, 2.16, 2.17 and 2.26 Å; nearest metal Zn at 2.97 Å", "moved_from_there_Å": 0.25, "s_electrons_gained_in_r²SCAN": 0.06, "initial-state_shift_in_r²SCAN_eV": 0.22, "of_which_the_change_from_the_perfect_film_eV": -0.05, "shift_with_the_hole_eV": {"r²SCAN": -0.18, "LAK": -0.28, "HSE06": -0.26}}, {"line": "Zn 2p of atom 58", "is": "a metal with a share of the trapped electrons", "neighbours": "O at 1.93, 1.95 and 2.13 Å; nearest metal In at 2.64 Å", "from_the_defect_Å": 1.68, "in_the_perfect_film": "O at 1.92, 1.93, 1.97 and 2.01 Å; nearest metal In at 2.97 Å", "moved_from_there_Å": 0.41, "s_electrons_gained_in_r²SCAN": 0.05, "initial-state_shift_in_r²SCAN_eV": 0.77, "of_which_the_change_from_the_perfect_film_eV": 0.55, "shift_with_the_hole_eV": {"r²SCAN": 0.02, "LAK": -0.05, "HSE06": -0.02}}], "other_atoms_within_4_Å": {"columns": "the atom (and its neighbours), its distance from the defect in Å, its initial-state shift in r²SCAN, and the change in that from the perfect film, in eV", "rows": ["In 3 (5 O, was 6 O) 2.13 -0.01 0.34", "O 164 (In2Zn) 2.55 -0.04 -0.03", "In 29 (5 O, was 6 O) 2.55 0.05 0.15", "O 103 (In3) 2.78 -0.50 0.08", "O 153 (In2Zn2) 2.89 0.35 -0.32", "O 111 (In3Ga) 2.99 -0.16 0.04", "O 156 (In3) 3.09 -0.37 0.18", "O 92 (In3Zn) 3.22 -0.03 0.06", "O 154 (In3Zn) 3.26 -0.02 0.01", "O 131 (InGaZn2) 3.32 0.34 0.00", "O 87 (In2GaZn) 3.51 0.56 -0.17", "In 20 (4 O) 3.52 0.07 0.16", "Zn 54 (4 O) 3.59 0.00 -0.17", "Zn 65 (5 O, was 4 O) 3.79 -0.11 -0.27", "In 0 (5 O) 3.85 0.04 -0.03", "O 150 (In4) 3.88 -0.24 -0.06", "O 100 (In4) 3.99 0.15 -0.14"]}, "initial-state_shifts_in_r²SCAN_of_the_cell's_98_O": {"mean_change_from_the_perfect_film_of_the_12_within_4_Å_eV": -0.07, "greatest_eV": {"here": 0.95, "at_the_same_sites_in_the_perfect_film": 0.96}, "number_over_+0.8_eV": {"here": 1, "at_the_same_sites_in_the_perfect_film": 1}}, "mean_seconds_for_one_hole_on_16_vCPUs,_with_the_last_two_starting_from_r²SCAN's_orbitals": {"the start in PBEsol": 324, "r²SCAN": 509, "LAK": 657, "HSE06": 3006}, "run_times": ["r²SCAN ground state, with core levels and field gradients, in VASP, 2 runs (170 to 171 atoms): 493 to 623 s each on 16 vCPUs (Intel Xeon).", "single points with a core hole in r²SCAN, then LAK, then HSE06, in VASP, 3 runs (170 atoms): 3,740 to 5,363 s each on 16 vCPUs (Intel Xeon).", "LAK ground state, with core levels and field gradients, in VASP (170 atoms): 535 s on 16 vCPUs (Intel Xeon).", "HSE06 ground state, with core levels and field gradients, in VASP (170 atoms): 3,327 s on 16 vCPUs (Intel Xeon)."]}